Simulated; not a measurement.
{"formula": "NbVCu", "space_group": "P2_1/m", "property": "relaxed structure and formation energy", "method": {"name": "r²SCAN", "program": "dft", "known_error": "On magnetic metals in our tests, it missed measured formation enthalpies by 0.08 eV per atom and volumes by 2% on average. Its competing phases and elements may have used any of our builds. Put on one zero, their energies agreed within 0.13 meV per atom in nine of ten, but about one magnetic run in fifty ended in another state."}, "notes": ["A learned potential took the relaxation's first steps, and DFT finished it. No distortion of lower symmetry was looked for, except any that an order of spins or orbitals brings, so the crystal may be unstable against one.", "The hull is built from a list of measured and predicted phases of these elements, in the same method. Most of those were relaxed by a learned potential and then loosely by DFT, which in a few left the potential's cell as it was.", "In our tests the cohesive energies of 22 transition metals missed by 0.4 eV per atom on average, and a compound carries its elements' errors in proportion.", "The states at the Fermi level are averaged over about 0.1 eV.", "The formation energy is relative to bcc Nb, bcc V and fcc Cu.", "Our list of phases has no other structure of this formula, so none was compared."], "caution": "Some of these results are doubtful; see the notes after them.", "structure": {"cell": {"a": 2.611, "b": 4.366, "c": 7.581, "beta": 92.72}, "sites": [["Nb", "2e", 0.0063, 0.25, 0.2302], ["V", "2e", 0.6632, 0.25, 0.57], ["Cu", "2e", 0.4556, 0.25, 0.9078]], "relaxed_in": "r²SCAN", "before_relaxation": {"source": "a calculated one from the Alexandria database", "space_group": "P2_1/m", "cell": {"a": 2.681, "b": 4.33, "c": 7.594, "beta": 92}, "sites": [["Nb", "2e", 0.0026, 0.25, 0.2338], ["V", "2e", 0.6607, 0.25, 0.5675], ["Cu", "2e", 0.4593, 0.25, 0.9086]]}}, "values": {"formation_energy_eV_per_atom": 0.034, "energy_above_hull_meV_per_atom": 75, "cohesive_energy_eV_per_atom": 4.97, "band_gap_eV": 0.0, "states_at_fermi_level_per_eV_per_atom": 0.79, "unenhanced_sommerfeld_coefficient_mJ_per_K2_per_mol_of_atoms": 1.86, "density_g_per_cm3": 7.98, "volume_Å3_per_atom": 14.39, "magnetic_order": "antiferromagnetic", "kind_of_order_is_decided_in_this_method": true, "net_moment_μB_per_formula_unit": 0.0, "dimensions_of_bonding": 3, "is_polar": false, "nearest_neighbours_Å": {"V–V": 2.56, "Cu–Cu": 2.6, "Nb–Nb": 2.61}, "neighbours": {"Nb": "2 Nb at 2.61 Å, 6 Cu at 2.68 to 2.82 Å and 6 V (3 at 2.77, 1 at 3.03 and 2 at 3.22 Å)", "V": "6 V (2 at 2.56, 2 at 2.61 and 2 at 3.03 Å), 1 Cu at 2.64 Å and 6 Nb (3 at 2.77, 1 at 3.03 and 2 at 3.22 Å) [1 more Cu at 3.21 Å]", "Cu": "4 Cu (2 at 2.60 and 2 at 2.61 Å), 1 V at 2.64 Å and 6 Nb at 2.68 to 2.82 Å"}, "lowest_mixture_of_other_formulas": [{"formula": "NbCu2", "space_group": "P6/mmm", "share_of_atoms": 0.5, "formation_energy_eV_per_atom": -0.02, "structure_is_by_analogy": true}, {"formula": "NbV2", "space_group": "P6_3/mmc", "share_of_atoms": 0.5, "formation_energy_eV_per_atom": -0.063, "structure_is_by_analogy": true}], "energy_above_that_mixture_meV_per_atom": 75}, "notes_on_the_results": {"notes": ["DFT often gives a metal weak moments that the real one lacks, so this one's may not be real.", "In its magnetic order, a distortion strains the crystal by up to 0.4% and shifts atoms by up to 0.01 Å, which is averaged out in the structure that is given."]}, "run_times": {"relaxation_and_ground_state": ["The learned potential PET-OMat, first guess at the structure, which DFT may not use (6 atoms): 7 s on 4 vCPUs (Intel Xeon).", "r²SCAN single point, 7 runs (6 atoms): from 9 s (360 k-points, light settings) to 36 s (360 k-points, spin-polarised, light settings) on 4 vCPUs (Intel Xeon), summing to 2.2 min.", "r²SCAN single point, 14 runs (spin-polarised): from 8 s (12 atoms, 192 k-points, light settings) to 70 s (24 atoms, 96 k-points, light settings) on 16 vCPUs, summing to 5.8 min.", "r²SCAN relaxation, 6 runs (spin-polarised): from 11 s (6 atoms, 440 k-points, 6 steps) to 58 s (6 atoms, 440 k-points, 18 steps) on 16 vCPUs, summing to 3.8 min.", "r²SCAN single point with band energies, 2 runs (12 atoms, 540 k-points, spin-polarised): 57 s (bands at 362 k-points) and 95 s (bands at 363 k-points) on 16 vCPUs (Intel Xeon).", "Together these used 3.4 vCPU-hours."]}}